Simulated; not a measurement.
{"formula": "KBr", "space_group": "Fm-3m", "property": "sound speeds, the Debye temperature, and rough estimates of the thermal conductivity", "method": {"name": "Christoffel's equation for sound, starting from the crystal as relaxed in vdW-DF2", "program": "VASP 6.6.1", "run_in": "vdW-DF2", "by_quantity": ["Debye temperature, longitudinal speed of sound, transverse speed of sound: vdW-DF2, from the elastic constants"], "in_general": "The elastic constants, from strained cells in the ground state's own method, give the speeds and the Debye temperature. Cahill's model gives the conductivity of a glass, and Slack's formula a rough one for the crystal, with no scattering calculated and the anharmonicity guessed from Poisson's ratio. In our test on 51 measured crystals, with r²SCAN's elastic constants, Slack's was typically off by a factor of 2.6, either way. The ground state's own program gives the stresses. Our own scripts fit the elastic constants to them, and apply the published formulas."}, "values": {"longitudinal_sound_speed_of_a_polycrystal_in_km/s": 3.23, "shear_sound_speed_of_a_polycrystal_in_km/s": 1.8, "Debye_mean_of_the_sound_speeds_in_km/s": 1.93, "highest_sound_speed_in_any_direction_in_km/s": 3.86, "lowest_sound_speed_in_any_direction_in_km/s": 1.39, "acoustic_impedance_of_a_polycrystal_in_MRayl": 8.6, "Debye_temperature_from_the_elastic_constants_in_K": 172, "least_lattice_thermal_conductivity_at_300_K_by_Cahill's_model_in_W/(m_K)": 0.33, "lattice_thermal_conductivity_at_300_K_by_Slack's_formula_in_W/(m_K)": 2.6}, "structure": {"cell": {"a": 6.681}, "sites": [["K", "4a", 0, 0, 0], ["Br", "4b", 0.5, 0.5, 0.5]], "relaxed_in": "vdW-DF2", "starting_structure": "a measured one from the Crystallography Open Database"}, "notes_on_the_results": {"notes": ["Sound, from the elastic constants by VASP's vdW-DF2: in a polycrystal 3.23 km/s lengthwise and 1.80 in shear, from a bulk modulus of 16.1 GPa, a shear modulus of 8.6 GPa and a density of 2.65 g/cm³. Its acoustic impedance is 8.6 MRayl.", "The three waves' speeds in km/s are 3.86, 1.39 and 1.39 along a. Over all directions they range from 1.39 to 3.86.", "Debye temperature: 172 K, from a mean speed of 1.93 km/s, which is over the single crystal's directions and weights the slowest waves most.", "Cahill's model gives 0.33 W/(m K) at 300 K for the conductivity that its lattice would have as a glass, which is roughly the least that it could have.", "Slack's formula gives 2.6 W/(m K) at 300 K, for 2 atoms in the primitive cell and a Grüneisen parameter of 1.62, which is only guessed from Poisson's ratio, 0.27. No scattering of phonons was calculated."]}, "run_times": {"this_calculation": ["The learned potential PET-OMat, finite-difference Hessian to precondition DFT's relaxation, 2 runs (2 atoms): 1 s each on 4 vCPUs (AMD EPYC).", "VASP, vdW-DF2 relaxation in a fixed cell for the elastic constants, 2 runs (2 atoms, 6×6×6 k-mesh, 1 step): 14 to 23 s each on 16 vCPUs (AMD EPYC).", "Together these used 10 vCPU-minutes."]}}